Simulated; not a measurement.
{"material": "amorphous SiO₂/largely crystalline HfO₂ with an oxide layer of Ra", "family": "dipole layers between amorphous silica and largely crystalline hafnia", "design": {"dopant": "Ra", "codopant": null, "share": 50}, "added_cations_1e14_per_cm2": {"Ra": 7.26}, "method": "Learned potentials made this structure. NEP89 quenched the two films, and PET-MAD relaxed them, and then, with every mass set to 25 u, melted the middle of the stack at 5000 K, held it at 3200 K for 4.5 ps, cooled it to 1400 K in 9 ps and then to 100 K, and relaxed it. r²SCAN at 500 eV (PAW, Γ point, dipole correction) then relaxed it for up to 12 steps, towards 0.12 eV/Å. Atoms tagged 0 stayed where the potentials put them, and those tagged 2 moved as one body. The undoped stacks' and crystalline oxides' values were calculated beforehand in the DFT code, with the same PAW files. A threshold shift is the vacuum step of a blank, which is the same stack with a layer of HfO₂, less this stack's.", "check_against_measurements": "This method missed its check: for six elements, differences between mean shifts were 0.32 V off, where 0.25 was allowed and predicting no change gives 0.44. That supports a large change's direction, and not its size. The other quantities are unchecked. No measured shift was compared for Ra.", "limits": "There is no silicon channel, gate metal or fixed charge, and the layer was put at the interface by hand. The potentials have no explicit long-range electrostatics. PET-MAD's energies favour large dipoles more than r²SCAN's do, so it probably exaggerates differences between layers. The slab's free faces can set its gap. The melt's height is fixed by an assumed volume for each oxide, which the added thickness mostly repeats.", "note": "This is one small glass. Its step scatters from glass to glass by 0.6 to 1.2 V, depending on the layer, so only the mean of many is a prediction. A state's shares are as the DFT code divides it among the atoms, and another division would give other shares.", "zero_of_the_shifts": "The blank only adds HfO₂ to HfO₂, which should shift nothing, yet its vacuum step lies 0.26 ± 0.05 V from that of the stack with no layer, for an unknown cause. So the zero of these shifts is unsure by about that much, and those from the blank were mostly more negative than the measured ones.", "threshold_shift_of_all_cells_V": {"mean": -1.057, "standard_error": 0.083, "cells": 127, "mean_from_the_stack_with_no_layer": -0.793}, "r2SCAN": {"vacuum_step_hafnia_less_silica_eV": -0.68, "slab_gap_eV": 4.438, "highest_filled_state_shares": {"O": 0.95, "Si": 0.0, "Hf": 0.03, "Ra": 0.02}, "lowest_empty_state_shares": {"O": 0.58, "Si": 0.04, "Hf": 0.07, "Ra": 0.3}, "threshold_shift_V": -0.946, "largest_force_left_eV_per_angstrom": 0.114, "dopants": {"Ra": {"effective_coordination_number": 6.84, "oxygen_bond_angstrom": 2.831, "share_of_its_oxygens_on_Si": 0.29, "share_of_its_oxygens_on_Hf": 0.81}}, "Si_O_Si_bridges": 43, "oxygens_on_one_Si": 10, "O_O_bonds": 0}, "structure_from_the_learned_potentials": {"cell_angstrom": [10.5, 10.5, 30.0], "elements": "O Si O O O O O O O O O O O Si Si Si O O Si Si O O O O Si Si O Si Si O Si O Si O O O O Si O Si Si O O O Si O O O O O Si O O O O O O O Si O Si O Si O O Si Si Si Si O O O O Hf O O O Hf O O O Hf O O Hf O O Hf Hf O O Hf O O O O Hf O O O O Hf Hf O Hf O Hf Hf O Hf O O O Hf O O Hf O O Hf O O O Hf Hf O Hf O O O O Hf Hf O O Hf O O O O O Hf O O O O Ra O Ra Ra O Ra O Ra O Ra Ra O O Ra", "tags": "1001100011101111001100100000111001101100011111010110100111100001110011001211212221112211222111111221212222212112122211212211211122122112211122211111111111111111", "positions_angstrom": [[4.505, 10.074, 13.373], [8.002, 7.991, 6.142], [7.133, 3.147, 7.513], [7.883, 6.592, 9.604], [3.752, 8.373, 10.763], [8.863, 3.274, 5.606], [6.727, 7.056, 5.756], [1.797, 2.548, 8.592], [7.339, 9.903, 14.857], [6.617, 4.521, 10.373], [1.408, 8.342, 9.963], [3.029, 1.208, 6.678], [9.004, 8.821, 12.97], [5.695, 9.916, 12.277], [9.745, 1.955, 12.006], [1.288, 9.942, 10.171], [7.755, 9.486, 5.481], [6.931, 1.698, 5.257], [5.385, 4.137, 11.4], [9.406, 9.545, 11.555], [6.109, 5.636, 7.889], [7.339, 0.576, 7.617], [1.957, 7.953, 12.708], [2.779, 5.827, 8.494], [5.842, 5.8, 6.302], [6.678, 1.872, 8.384], [9.803, 2.257, 8.061], [6.895, 0.259, 6.058], [4.054, 9.708, 9.881], [4.415, 6.386, 16.611], [0.818, 9.988, 18.164], [10.271, 7.116, 8.274], [10.006, 3.238, 6.743], [0.511, 9.936, 11.618], [5.678, 2.618, 11.862], [5.298, 10.439, 6.06], [4.039, 4.149, 10.444], [7.072, 1.843, 11.511], [10.113, 4.796, 7.189], [2.876, 5.554, 6.894], [8.895, 7.682, 8.932], [7.157, 1.809, 9.904], [8.294, 2.777, 12.15], [5.392, 10.151, 10.685], [7.644, 8.601, 13.932], [8.926, 0.587, 11.435], [8.03, 8.326, 7.727], [5.394, 4.96, 12.773], [1.516, 6.285, 6.309], [2.754, 0.136, 10.289], [0.411, 1.923, 9.166], [4.183, 9.732, 8.226], [6.444, 8.511, 12.758], [0.881, 2.665, 6.094], [4.234, 6.1, 6.171], [7.714, 7.316, 14.94], [9.13, 8.703, 10.209], [0.114, 2.415, 10.686], [3.611, 5.61, 9.873], [3.01, 3.944, 6.701], [10.464, 6.344, 6.85], [6.355, 4.455, 5.486], [4.367, 0.51, 7.264], [0.021, 1.886, 13.379], [0.45, 0.283, 9.112], [6.472, 5.83, 9.432], [2.219, 2.569, 7.013], [7.271, 3.165, 5.901], [2.312, 7.702, 11.182], [5.032, 6.449, 9.937], [9.401, 7.14, 5.844], [5.075, 1.674, 8.166], [7.391, 2.098, 21.103], [9.196, 10.141, 24.315], [4.004, 7.449, 21.082], [9.366, 4.151, 16.646], [5.696, 8.678, 22.922], [8.394, 4.434, 18.346], [2.196, 0.901, 22.735], [2.197, 3.426, 22.924], [7.447, 0.935, 24.691], [9.056, 7.962, 19.772], [3.513, 0.931, 15.681], [0.532, 0.416, 19.497], [7.445, 7.559, 23.212], [3.945, 6.186, 24.683], [7.955, 8.097, 17.951], [2.337, 8.284, 20.259], [2.197, 10.143, 24.317], [3.948, 8.993, 24.743], [9.194, 0.895, 22.732], [4.36, 1.745, 17.415], [5.282, 8.451, 15.768], [9.42, 5.976, 19.084], [9.016, 2.585, 19.005], [5.802, 2.092, 18.837], [3.605, 5.139, 17.917], [3.947, 0.935, 24.687], [2.197, 8.676, 22.925], [7.362, 7.533, 20.929], [5.697, 6.152, 22.73], [3.685, 8.345, 17.249], [3.946, 2.31, 23.216], [9.196, 3.421, 22.927], [5.696, 4.895, 24.312], [7.443, 3.745, 24.742], [3.945, 7.562, 23.214], [5.267, 10.437, 15.296], [7.445, 8.993, 24.739], [5.699, 6.392, 20.413], [3.946, 2.332, 21.099], [0.448, 3.742, 24.742], [6.941, 4.76, 20.017], [5.697, 10.144, 24.315], [9.198, 8.672, 22.924], [0.444, 6.183, 24.692], [5.728, 3.169, 20.437], [4.405, 4.791, 19.799], [9.2, 6.145, 22.731], [2.284, 1.259, 20.482], [2.191, 6.15, 22.733], [3.947, 3.745, 24.742], [2.35, 8.214, 15.852], [9.259, 1.314, 20.544], [0.446, 7.556, 23.217], [2.344, 9.492, 18.4], [6.553, 7.176, 16.887], [1.68, 4.836, 17.749], [0.447, 8.992, 24.743], [7.446, 6.186, 24.683], [4.878, 10.156, 17.506], [2.196, 4.894, 24.315], [7.445, 2.308, 23.217], [0.465, 7.712, 20.902], [4.029, 3.598, 16.741], [0.447, 2.307, 23.216], [5.696, 3.427, 22.921], [3.162, 10.024, 20.706], [0.411, 0.214, 16.79], [0.532, 2.28, 21.113], [5.699, 0.901, 22.735], [9.196, 4.893, 24.316], [0.444, 0.933, 24.687], [5.496, 7.418, 18.707], [6.128, 1.606, 16.011], [2.77, 1.916, 18.65], [4.022, 6.8, 13.879], [8.575, 10.007, 20.0], [0.064, 6.784, 16.409], [8.201, 0.344, 17.196], [2.776, 7.049, 18.721], [7.046, 3.764, 14.678], [6.774, 0.588, 12.524], [1.68, 10.242, 14.095], [6.984, 5.273, 17.129], [1.117, 2.772, 16.295], [5.805, 10.024, 20.352], [10.467, 8.617, 18.363], [2.558, 6.118, 11.005], [1.069, 4.902, 20.434]]}, "structure_after_r2SCAN": {"cell_angstrom": [10.5, 10.5, 30.0], "elements": "O Si O O O O O O O O O O O Si Si Si O O Si Si O O O O Si Si O Si Si O Si O Si O O O O Si O Si Si O O O Si O O O O O Si O O O O O O O Si O Si O Si O O Si Si Si Si O O O O Hf O O O Hf O O O Hf O O Hf O O Hf Hf O O Hf O O O O Hf O O O O Hf Hf O Hf O Hf Hf O Hf O O O Hf O O Hf O O Hf O O O Hf Hf O Hf O O O O Hf Hf O O Hf O O O O O Hf O O O O Ra O Ra Ra O Ra O Ra O Ra Ra O O Ra", "tags": "1001100011101111001100100000111001101100011111010110100111100001110011001211212221112211222111111221212222212112122211212211211122122112211122211111111111111111", "positions_angstrom": [[4.625, 10.018, 13.178], [8.002, 7.991, 6.142], [7.133, 3.147, 7.513], [7.872, 6.614, 9.61], [3.77, 8.403, 10.801], [8.863, 3.274, 5.606], [6.727, 7.056, 5.756], [1.797, 2.548, 8.592], [7.636, 9.971, 14.638], [6.595, 4.528, 10.339], [1.493, 8.38, 9.872], [3.029, 1.208, 6.678], [9.226, 8.782, 12.856], [5.826, 9.907, 12.118], [9.732, 1.989, 11.978], [1.381, 9.977, 10.086], [7.755, 9.486, 5.481], [6.931, 1.698, 5.257], [5.34, 4.176, 11.361], [9.544, 9.575, 11.482], [6.109, 5.636, 7.889], [7.339, 0.576, 7.617], [1.878, 7.981, 12.654], [2.779, 5.827, 8.494], [5.842, 5.8, 6.302], [6.678, 1.872, 8.384], [9.803, 2.257, 8.061], [6.895, 0.259, 6.058], [4.1, 9.695, 9.87], [4.682, 6.719, 16.361], [1.155, 10.407, 17.824], [10.271, 7.116, 8.274], [10.006, 3.238, 6.743], [0.622, 10.027, 11.518], [5.631, 2.665, 11.824], [5.298, 10.439, 6.06], [4.022, 4.155, 10.368], [7.042, 1.948, 11.497], [10.113, 4.796, 7.189], [2.876, 5.554, 6.894], [8.895, 7.682, 8.932], [7.171, 1.836, 9.893], [8.295, 2.828, 12.1], [5.519, 10.097, 10.528], [7.832, 8.645, 13.744], [8.984, 0.588, 11.434], [8.03, 8.326, 7.727], [5.317, 5.071, 12.658], [1.516, 6.285, 6.309], [2.84, 0.181, 10.238], [0.414, 1.926, 9.158], [4.183, 9.732, 8.226], [6.668, 8.557, 12.536], [0.881, 2.665, 6.094], [4.234, 6.1, 6.171], [7.832, 7.321, 14.679], [9.197, 8.737, 10.144], [0.099, 2.444, 10.649], [3.606, 5.636, 9.869], [3.01, 3.944, 6.701], [10.464, 6.344, 6.85], [6.355, 4.455, 5.486], [4.367, 0.51, 7.264], [0.043, 1.996, 13.326], [0.518, 0.299, 9.031], [6.462, 5.85, 9.432], [2.219, 2.569, 7.013], [7.271, 3.165, 5.901], [2.295, 7.725, 11.161], [5.025, 6.483, 9.906], [9.401, 7.14, 5.844], [5.075, 1.674, 8.166], [7.763, 2.553, 20.735], [9.558, 10.617, 23.927], [4.39, 7.943, 20.74], [9.583, 4.604, 16.269], [6.058, 9.154, 22.534], [8.72, 4.843, 18.018], [2.558, 1.377, 22.347], [2.559, 3.902, 22.536], [7.809, 1.411, 24.303], [9.377, 8.397, 19.344], [3.86, 1.306, 15.274], [0.895, 0.806, 19.18], [7.808, 8.035, 22.824], [4.307, 6.662, 24.295], [8.261, 8.45, 17.588], [2.686, 8.726, 19.946], [2.559, 10.619, 23.928], [4.31, 9.469, 24.355], [9.556, 1.371, 22.344], [4.707, 2.154, 16.995], [5.549, 8.749, 15.522], [9.758, 6.402, 18.711], [9.357, 2.992, 18.614], [6.151, 2.541, 18.433], [3.886, 5.449, 17.613], [4.309, 1.411, 24.299], [2.559, 9.152, 22.536], [7.708, 7.997, 20.562], [6.059, 6.628, 22.342], [3.98, 8.669, 16.984], [4.308, 2.786, 22.828], [9.558, 3.897, 22.539], [6.059, 5.371, 23.924], [7.805, 4.221, 24.354], [4.307, 8.038, 22.825], [5.562, 10.727, 15.001], [7.807, 9.469, 24.35], [6.049, 6.82, 20.075], [4.313, 2.764, 20.726], [0.81, 4.218, 24.354], [7.311, 5.191, 19.737], [6.059, 10.62, 23.927], [9.56, 9.148, 22.536], [0.806, 6.659, 24.304], [6.088, 3.592, 20.045], [4.766, 5.211, 19.472], [9.562, 6.621, 22.343], [2.642, 1.722, 20.086], [2.553, 6.626, 22.345], [4.309, 4.221, 24.353], [2.656, 8.54, 15.602], [9.616, 1.743, 20.147], [0.808, 8.032, 22.829], [2.657, 9.858, 18.079], [6.819, 7.498, 16.618], [1.979, 5.203, 17.392], [0.809, 9.468, 24.355], [7.808, 6.662, 24.295], [5.17, 10.548, 17.132], [2.558, 5.37, 23.927], [7.807, 2.784, 22.829], [0.799, 8.195, 20.548], [4.396, 4.001, 16.336], [0.809, 2.783, 22.828], [6.058, 3.903, 22.533], [3.509, 10.493, 20.32], [0.809, 0.683, 16.47], [0.881, 2.739, 20.733], [6.061, 1.377, 22.346], [9.559, 5.369, 23.927], [0.806, 1.409, 24.299], [5.789, 7.881, 18.41], [6.467, 1.902, 15.628], [3.132, 2.339, 18.254], [4.231, 7.154, 13.709], [8.896, 10.46, 19.583], [0.371, 7.104, 16.108], [8.566, 0.732, 16.816], [3.075, 7.4, 18.472], [7.164, 4.261, 14.556], [6.782, 0.66, 12.454], [1.942, 10.483, 13.893], [7.16, 5.593, 16.978], [1.383, 3.189, 15.85], [6.157, 10.446, 19.957], [10.731, 9.082, 17.934], [2.557, 6.146, 10.985], [1.335, 5.38, 20.129]]}, "run_times": ["melt and quench of 2 cells with the learned potential PET-MAD, 64 runs (160 atoms): 1,939 to 7,159 s each on 4 vCPUs (AMD EPYC, Intel Xeon).", "r²SCAN relaxation, 127 runs (160 atoms): 325 to 2,593 s each on 16 vCPUs (AMD EPYC, Intel Xeon).", "HSE06 single point, 4 runs (160 atoms): 514 to 801 s each on 16 vCPUs (AMD EPYC, Intel Xeon)."]}